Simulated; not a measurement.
{"formula": "TlAgSe", "space_group": "Pnma", "property": "surface energy and band edges", "of": {"face": "(0 0 1)", "termination": "Tl, with Se at 0.60 Å beneath it as cut"}, "method": {"name": "r²SCAN on a slab", "program": "dft"}, "notes": ["The slab is bare and stoichiometric. A learned potential (PET-OMat) chose its cut and starting positions, from which r²SCAN relaxed it.", "The values leave out spin–orbit coupling.", "The remaining notes are on the crystal's structure and ground state.", "r²SCAN puts Cu's and Ag's filled d levels too high, so such a compound's gap is typically 0.6 to 1.1 eV too narrow, and can close.", "With spin–orbit coupling a gap in r²SCAN is usually too narrow, so it needn't be nearer the real one than the gap without."], "caution": "Some of these results are doubtful; see the notes after them.", "values": {"surface_energy_J_per_m2": null, "ionisation_energy_eV": null, "electron_affinity_eV": null}, "structure": {"cell": {"a": 8.419, "b": 4.67, "c": 7.559}, "sites": [["Tl", "4c", 0.0035, 0.25, 0.181], ["Ag", "4c", 0.3268, 0.25, 0.9155], ["Se", "4c", 0.1812, 0.25, 0.6016]], "relaxed_in": "r²SCAN", "starting_structure": "a calculated one from the Materials Project", "slab": {"atoms": 24, "thickness_A": 15.1, "surface_cell": {"a": 4.67, "b": 8.42, "gamma": 90.0}}}, "ground_state": {"method": "r²SCAN", "program": "dft", "energy_above_hull_meV_per_atom": 0, "magnetic_order": "none"}, "notes_on_the_results": {"notes": ["More than 3.5 Å below the face, neighbouring atoms move 0.5 Å against each other as the slab relaxes, so it may no longer be a piece of this crystal. So its figures are unreliable, and none is given as a value.", "The cut breaks 15.3 Tl–Se (3.25 to 3.51 Å) and 5.1 Ag–Se (2.67 Å) bonds per nm², besides 15.3 Tl–Ag (3.26 to 3.39 Å) contacts, for the two new faces together."], "on_the_method": {"known_error": "None applies, since it gives no value."}}, "run_times": {"this_property": ["The learned potential PET-OMat, first guess at the structure, which DFT may not use (12 atoms): 9 s on 4 vCPUs (AMD EPYC).", "The learned potential PET-OMat, screening and relaxations of candidate slabs, 3 runs (at most 128 atoms): from 74 s (1 face) to 8.1 min (15 faces) on 16 vCPUs (AMD EPYC), summing to 11 min.", "r²SCAN relaxation in a fixed cell, 6 runs (cell with vacuum): from 12 s (36 atoms, 15 k-points, 2 steps) to 29 s (36 atoms, 15 k-points, 6 steps) on 16 vCPUs (AMD EPYC), summing to 1.8 min.", "r²SCAN single point, 4 runs (cell with vacuum): from 15 s to 31 s (both of those: 36 atoms, 24 k-points) on 16 vCPUs, summing to 96 s.", "r²SCAN single point, 7 runs: from 18 s (12 atoms, 108 k-points) to 2.1 min (24 atoms, 24 k-points, cell with vacuum) on 4 vCPUs (Intel Xeon), summing to 5.7 min.", "r²SCAN single point with band energies, 2 runs (36 atoms, 24 k-points, bands at 22 k-points, cell with vacuum): 28 to 47 s each on 16 vCPUs (AMD EPYC).", "r²SCAN single point with band energies, 2 runs (12 atoms, bands at 1 k-point): 12 s (54 k-points) and 15 s (72 k-points) on 4 vCPUs (Intel Xeon).", "HSE06 single point with band energies (12 atoms, 54 k-points, bands at 6 k-points): 67 s on 16 vCPUs (Intel Xeon).", "HSE06 single point (12 atoms, 54 k-points): 97 s on 16 vCPUs (AMD EPYC).", "HSE06 single point, 2 runs (24 atoms, cell with vacuum): 99 s (12 k-points) and 2.5 min (8 k-points) on 16 vCPUs (Intel Xeon).", "Together these used 6.3 vCPU-hours.", "These runs were for 4 cuts of its faces together."]}}